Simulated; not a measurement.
{"formula": "NaB3O5", "space_group": "Pna2_1", "property": "band gap", "method": {"name": "HSE06, without phonons or spin–orbit coupling, but for the values that name the coupling", "program": "dft"}, "notes": ["Coordinates of k are in the reciprocal axes of the conventional cell."], "values": {"band_gap_eV": 7.97, "gap_type": "indirect", "valence_top_at": "zone-boundary point k = (0, 0.5, 0)", "conduction_bottom_at": "Γ", "least_direct_gap_eV": 8.01, "least_direct_gap_at": "Γ", "band_gap_with_spin_orbit_eV": 7.97}, "structure": {"cell": {"a": 9.095, "b": 7.864, "c": 4.892}, "sites": [["Na", "4a", 0.0865, 0.0702, 0], ["B", "4a", 0.0006, 0.3538, 0.3346], ["B", "4a", 0.163, 0.7494, 0.1845], ["B", "4a", 0.1898, 0.4536, 0.0079], ["O", "4a", 0.0481, 0.7793, 1.001], ["O", "4a", 0.0818, 0.5045, 0.8052], ["O", "4a", 0.126, 0.3246, 0.1906], ["O", "4a", 0.181, 0.8815, 0.3655], ["O", "4a", 0.2385, 0.601, 0.1776]], "relaxed_in": "r²SCAN", "starting_structure": "a calculated one from the Open Quantum Materials Database"}, "ground_state": {"method": "r²SCAN", "program": "dft", "energy_above_hull_meV_per_atom": 5, "band_gap_eV": 6.82, "magnetic_order": "none"}, "notes_on_the_results": {"notes": ["Spin–orbit coupling doesn't change the gap in r²SCAN on this structure, and so is taken not to change HSE06's."], "on_the_method": {"known_error": "In our tests on 19 crystals other than halides to which it gave over 6 eV, HSE06 missed the measured gap, mostly an edge of absorption, by 0.65 eV on average, and was usually too narrow."}}, "run_times": {"this_property": ["HSE06 single point with band energies (36 atoms, 16 k-points, bands at 4 k-points): 17 s on 16 vCPUs (AMD EPYC).", "r²SCAN+SOC single point with band energies (36 atoms, 45 k-points, with a search for the band edges over many further k-points): 58 s on 16 vCPUs (AMD EPYC).", "Together these used 20 vCPU-minutes.", "Of these, the runs added for a study of the band edges with spin–orbit coupling (methods run: r²SCAN+SOC) used 15 vCPU-minutes.", "A calculation may also rest on runs that weren't added for it."]}}